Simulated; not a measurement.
{"material": "amorphous SiO₂/largely crystalline HfO₂ with an oxide layer of Tl, at 10.9×10¹⁴ cations/cm²", "family": "thinner and thicker dipole layers between amorphous silica and largely crystalline hafnia", "design": {"dopant": "Tl", "codopant": null, "share": 50, "cations": 12}, "added_cations_1e14_per_cm2": {"Tl": 10.88}, "method": "Learned potentials made this structure. NEP89 quenched the two films, and PET-MAD relaxed them, and then, with every mass set to 25 u, melted the middle of the stack at 5000 K, held it at 3200 K for 4.5 ps, cooled it to 1400 K in 9 ps and then to 100 K, and relaxed it. r²SCAN at 500 eV (PAW, Γ point, dipole correction) then relaxed it for up to 12 steps, towards 0.12 eV/Å. Atoms tagged 0 stayed where the potentials put them, and those tagged 2 moved as one body. The undoped stacks' and crystalline oxides' values were calculated beforehand in the DFT code, with the same PAW files. A threshold shift is the vacuum step of a blank, which is the same stack with a layer of HfO₂, less this stack's. The blank's layer has as many cations as this one. What HSE06 adds to the blank is taken from a blank with eight. No cell was tested for whether bonds still join the silica to the hafnia.", "check_against_measurements": "At this dose the method failed its check. With La, Al and Y, mean shifts from the blank were 0.37 V off, where predicting no shift gives 0.29, though the three came out in the measured order. From the stack with no layer, which wasn't the check's zero, they were 0.20 V off. The measured values were interpolated or scaled from other doses, and the other elements and quantities are unchecked at this one. No measured shift was compared for Tl.", "limits": "There is no silicon channel, gate metal or fixed charge, and the layer was put at the interface by hand. The potentials have no explicit long-range electrostatics. PET-MAD's energies favour large dipoles more than r²SCAN's do, so it probably exaggerates differences between layers. The slab's free faces can set its gap. The melt's height is fixed by an assumed volume for each oxide, which the added thickness mostly repeats.", "note": "This is one small glass. Its step scatters from glass to glass by 0.6 to 1.2 V, depending on the layer, so only the mean of many is a prediction. A state's shares are as the DFT code divides it among the atoms, and another division would give other shares.", "zero_of_the_shifts": "The blank only adds HfO₂ to HfO₂, which should shift nothing, yet its vacuum step lies 0.41 ± 0.05 V from that of the stack with no layer, for an unknown cause. So the zero of these shifts is unsure by about that much, and those from the blank were mostly more negative than the measured ones.", "threshold_shift_of_all_cells_V": {"mean": -1.462, "standard_error": 0.076, "cells": 119, "mean_from_the_stack_with_no_layer": -1.042}, "r2SCAN": {"vacuum_step_hafnia_less_silica_eV": 0.697, "slab_gap_eV": 2.549, "highest_filled_state_shares": {"O": 0.53, "Si": 0.01, "Hf": 0.02, "Tl": 0.43}, "lowest_empty_state_shares": {"O": 0.37, "Si": 0.1, "Hf": 0.01, "Tl": 0.52}, "threshold_shift_V": -2.247, "largest_force_left_eV_per_angstrom": 0.211, "dopants": {"Tl": {"effective_coordination_number": 3.45, "oxygen_bond_angstrom": 2.615, "share_of_its_oxygens_on_Si": 0.55, "share_of_its_oxygens_on_Hf": 0.52}}, "Si_O_Si_bridges": 43, "oxygens_on_one_Si": 9, "O_O_bonds": 0}, "structure_from_the_learned_potentials": {"cell_angstrom": [10.5, 10.5, 30.0], "elements": "O Si Si O O O Si O O O O Si O Si Si O Si Si O O O Si Si O O O O O O O O O Si O O O Si Si O O O Si O O O O Si O Si O Si O O O O Si O O Si Si O O Si Si O O Si O Si O O O Hf O O Hf O O Hf O O O Hf Hf Hf O O Hf O O Hf O O Hf O O O Hf O O O O O O Hf Hf O O O O O O O O O O O Hf Hf O O O O O O Hf Hf O O Hf O O Hf Hf Hf O O O O Hf O Hf Hf Hf Tl O O O Tl Tl Tl Tl Tl O Tl Tl O Tl Tl O Tl Tl", "tags": "110111100111101011111011101101111001010000000011000001100111110010010000122122112221122122111222111111122111211212221221112122122211222221111221111111111111111111", "positions_angstrom": [[1.352, 2.492, 9.582], [1.687, 7.997, 9.215], [0.545, 3.571, 8.661], [0.336, 2.676, 12.095], [1.887, 0.749, 11.686], [8.84, 2.882, 13.951], [3.228, 8.306, 11.696], [4.433, 6.752, 5.074], [5.133, 9.379, 5.57], [8.493, 9.165, 10.099], [4.838, 5.446, 9.309], [2.802, 0.303, 12.973], [7.598, 3.732, 17.726], [8.955, 9.348, 6.711], [5.064, 6.218, 12.878], [5.259, 4.156, 5.13], [9.278, 7.786, 10.543], [3.583, 5.984, 15.413], [9.119, 7.635, 12.096], [5.031, 1.832, 9.977], [10.086, 4.382, 9.694], [8.358, 6.497, 7.964], [1.848, 8.25, 14.288], [3.846, 9.709, 12.316], [2.028, 7.842, 12.696], [4.256, 7.725, 7.512], [8.67, 6.598, 9.562], [3.537, 0.469, 17.013], [6.817, 6.023, 7.888], [3.846, 5.58, 13.845], [3.448, 1.556, 13.738], [5.983, 7.25, 13.688], [5.947, 1.062, 9.03], [9.848, 2.943, 7.687], [9.446, 10.3, 7.925], [4.306, 7.123, 11.665], [4.066, 5.213, 5.508], [0.792, 1.653, 10.909], [5.896, 3.523, 7.541], [5.955, 1.586, 5.615], [10.474, 4.151, 5.398], [6.244, 3.152, 5.995], [1.408, 8.662, 7.748], [2.59, 8.597, 5.507], [10.284, 9.016, 5.785], [8.441, 7.936, 7.285], [8.653, 4.181, 10.465], [8.485, 2.658, 11.147], [6.064, 0.06, 6.229], [7.864, 3.404, 5.808], [1.165, 8.214, 6.215], [2.559, 4.74, 5.061], [1.379, 4.453, 7.564], [7.512, 0.894, 9.268], [10.109, 0.707, 10.314], [1.242, 4.994, 6.012], [0.971, 6.608, 6.044], [2.443, 6.548, 9.018], [9.319, 3.181, 12.5], [8.922, 0.058, 9.427], [5.734, 4.95, 12.173], [7.264, 4.242, 9.643], [9.262, 3.897, 6.472], [3.867, 6.323, 8.301], [2.718, 8.755, 10.212], [5.434, 0.229, 7.728], [4.122, 8.143, 5.914], [0.311, 7.88, 10.003], [6.134, 4.733, 8.602], [9.126, 5.378, 7.114], [7.634, 10.082, 6.072], [3.843, 5.244, 7.107], [4.445, 1.472, 15.535], [5.499, 7.731, 23.123], [5.498, 10.455, 22.929], [8.899, 5.536, 20.716], [8.999, 7.731, 23.121], [7.251, 5.245, 24.884], [2.615, 4.485, 18.21], [0.837, 3.398, 17.724], [9.001, 10.454, 22.93], [0.248, 2.804, 24.934], [8.999, 3.952, 24.511], [9.0, 10.449, 20.79], [7.624, 2.646, 19.617], [3.748, 5.246, 24.884], [8.997, 2.48, 23.121], [5.522, 5.77, 20.635], [3.748, 8.054, 24.936], [7.248, 2.803, 24.939], [0.526, 2.492, 19.512], [5.45, 7.616, 19.869], [2.369, 5.202, 16.16], [9.0, 9.201, 24.513], [0.25, 8.053, 24.936], [0.25, 10.496, 24.886], [9.188, 1.209, 19.153], [2.005, 7.026, 20.677], [1.823, 0.824, 19.07], [4.634, 4.952, 18.952], [7.3, 6.61, 21.363], [7.525, 1.444, 21.244], [7.34, 9.39, 20.615], [0.248, 5.246, 24.884], [2.0, 3.951, 24.511], [5.64, 4.005, 17.357], [7.046, 4.357, 20.444], [5.814, 2.9, 15.658], [7.249, 10.494, 24.886], [4.907, 5.676, 16.301], [3.762, 2.972, 17.316], [9.001, 5.205, 22.927], [2.06, 9.925, 14.157], [2.0, 10.454, 22.929], [5.5, 5.205, 22.928], [5.5, 2.48, 23.124], [9.521, 3.697, 20.073], [5.5, 3.952, 24.511], [7.248, 6.616, 23.41], [3.053, 8.755, 20.643], [5.12, 10.263, 19.015], [0.195, 6.442, 21.304], [2.0, 2.48, 23.121], [1.946, 6.298, 18.88], [3.749, 2.804, 24.937], [3.749, 1.365, 23.412], [5.288, 9.425, 20.732], [7.25, 8.053, 24.938], [1.998, 5.205, 22.928], [1.999, 9.201, 24.512], [5.722, 0.108, 15.156], [3.766, 0.829, 20.998], [0.248, 6.615, 23.41], [5.5, 9.202, 24.513], [0.248, 1.365, 23.411], [1.999, 7.732, 23.12], [3.749, 10.495, 24.887], [0.301, 1.268, 21.294], [2.336, 3.334, 19.826], [1.842, 10.354, 20.845], [3.671, 6.224, 21.349], [7.248, 1.366, 23.412], [3.748, 6.616, 23.41], [3.948, 1.38, 18.899], [6.211, 2.656, 12.806], [5.746, 2.365, 18.836], [9.039, 4.772, 11.971], [9.018, 6.4, 18.962], [6.395, 9.532, 12.962], [8.235, 6.242, 13.991], [9.395, 5.022, 16.994], [0.329, 7.819, 17.664], [9.624, 9.569, 13.483], [0.393, 8.03, 14.87], [1.098, 3.397, 15.11], [4.958, 8.776, 16.761], [3.029, 7.577, 15.223], [1.046, 0.384, 16.701], [7.517, 8.199, 18.436], [0.2, 9.214, 20.489], [7.957, 1.479, 15.925], [3.559, 3.949, 11.284]]}, "structure_after_r2SCAN": {"cell_angstrom": [10.5, 10.5, 30.0], "elements": "O Si Si O O O Si O O O O Si O Si Si O Si Si O O O Si Si O O O O O O O O O Si O O O Si Si O O O Si O O O O Si O Si O Si O O O O Si O O Si Si O O Si Si O O Si O Si O O O Hf O O Hf O O Hf O O O Hf Hf Hf O O Hf O O Hf O O Hf O O O Hf O O O O O O Hf Hf O O O O O O O O O O O Hf Hf O O O O O O Hf Hf O O Hf O O Hf Hf Hf O O O O Hf O Hf Hf Hf Tl O O O Tl Tl Tl Tl Tl O Tl Tl O Tl Tl O Tl Tl", "tags": "110111100111101011111011101101111001010000000011000001100111110010010000122122112221122122111222111111122111211212221221112122122211222221111221111111111111111111", "positions_angstrom": [[1.372, 2.5, 9.532], [1.716, 8.039, 9.218], [0.545, 3.571, 8.661], [0.349, 2.664, 12.063], [1.99, 0.838, 11.529], [8.852, 2.804, 13.94], [3.279, 8.536, 11.623], [4.433, 6.752, 5.074], [5.133, 9.379, 5.57], [8.518, 9.169, 10.109], [4.838, 5.448, 9.297], [2.915, 0.551, 12.839], [7.341, 4.398, 17.708], [8.955, 9.348, 6.711], [5.032, 6.386, 12.778], [5.259, 4.156, 5.13], [9.314, 7.792, 10.542], [3.74, 6.599, 15.344], [9.18, 7.613, 12.089], [5.036, 1.812, 10.006], [10.076, 4.369, 9.689], [8.358, 6.497, 7.964], [1.966, 8.651, 14.214], [3.958, 9.916, 12.233], [2.045, 8.191, 12.616], [4.256, 7.725, 7.512], [8.708, 6.615, 9.545], [3.176, 1.302, 16.99], [6.817, 6.023, 7.888], [3.826, 5.919, 13.841], [3.567, 1.851, 13.505], [6.077, 7.354, 13.486], [5.937, 1.028, 9.059], [9.848, 2.943, 7.687], [9.446, 10.3, 7.925], [4.287, 7.294, 11.575], [4.066, 5.213, 5.508], [0.809, 1.677, 10.854], [5.896, 3.523, 7.541], [5.955, 1.586, 5.615], [10.474, 4.151, 5.398], [6.244, 3.152, 5.995], [1.408, 8.662, 7.748], [2.59, 8.597, 5.507], [10.284, 9.016, 5.785], [8.441, 7.936, 7.285], [8.653, 4.133, 10.465], [8.5, 2.615, 11.132], [6.064, 0.06, 6.229], [7.864, 3.404, 5.808], [1.165, 8.214, 6.215], [2.559, 4.74, 5.061], [1.379, 4.453, 7.564], [7.51, 0.878, 9.248], [10.134, 0.717, 10.276], [1.242, 4.994, 6.012], [0.971, 6.608, 6.044], [2.457, 6.579, 9.034], [9.333, 3.132, 12.502], [8.927, 0.057, 9.428], [5.564, 5.034, 12.11], [7.268, 4.247, 9.649], [9.262, 3.897, 6.472], [3.867, 6.323, 8.301], [2.761, 8.888, 10.115], [5.434, 0.229, 7.728], [4.122, 8.143, 5.914], [0.349, 7.91, 10.012], [6.134, 4.733, 8.602], [9.126, 5.378, 7.114], [7.634, 10.082, 6.072], [3.843, 5.244, 7.107], [4.314, 1.794, 15.459], [5.129, 8.6, 23.088], [5.128, 11.323, 22.894], [8.528, 6.444, 20.694], [8.628, 8.599, 23.086], [6.88, 6.113, 24.849], [2.329, 5.33, 18.208], [0.537, 4.311, 17.703], [8.631, 11.323, 22.894], [-0.122, 3.673, 24.899], [8.628, 4.82, 24.476], [8.628, 11.296, 20.758], [7.308, 3.518, 19.649], [3.377, 6.114, 24.849], [8.626, 3.349, 23.086], [5.168, 6.645, 20.584], [3.378, 8.922, 24.901], [6.878, 3.672, 24.904], [0.183, 3.35, 19.459], [5.033, 8.519, 19.848], [2.478, 6.05, 16.206], [8.63, 10.07, 24.478], [-0.121, 8.922, 24.9], [-0.121, 11.364, 24.851], [8.865, 2.081, 19.137], [1.644, 7.849, 20.699], [1.435, 1.625, 19.006], [4.355, 5.849, 18.845], [6.915, 7.506, 21.325], [7.172, 2.29, 21.238], [6.964, 10.288, 20.459], [-0.123, 6.114, 24.849], [1.629, 4.82, 24.475], [5.374, 4.636, 17.34], [6.722, 5.259, 20.391], [5.546, 3.299, 15.766], [6.878, 11.362, 24.851], [5.086, 6.312, 16.172], [3.453, 3.806, 17.411], [8.63, 6.073, 22.891], [2.106, 10.314, 14.06], [1.629, 11.322, 22.894], [5.129, 6.074, 22.893], [5.129, 3.349, 23.088], [9.222, 4.612, 20.037], [5.129, 4.82, 24.476], [6.878, 7.485, 23.375], [2.642, 9.594, 20.565], [4.67, 11.116, 19.004], [-0.192, 7.327, 21.278], [1.629, 3.348, 23.086], [1.548, 7.122, 18.903], [3.378, 3.673, 24.902], [3.378, 2.233, 23.377], [4.94, 10.353, 20.742], [6.879, 8.922, 24.903], [1.628, 6.074, 22.892], [1.629, 10.07, 24.476], [5.511, 0.378, 15.326], [3.386, 1.666, 21.014], [-0.122, 7.484, 23.375], [5.129, 10.07, 24.478], [-0.123, 2.234, 23.376], [1.628, 8.6, 23.084], [3.378, 11.364, 24.852], [-0.052, 2.139, 21.255], [2.098, 4.037, 19.763], [1.469, 11.216, 20.813], [3.327, 7.063, 21.31], [6.878, 2.234, 23.377], [3.378, 7.485, 23.375], [3.535, 2.309, 18.903], [6.241, 2.794, 12.846], [5.415, 3.185, 18.958], [9.023, 4.723, 11.968], [8.607, 7.37, 18.953], [6.392, 9.751, 13.365], [8.143, 6.295, 13.887], [9.052, 5.902, 17.111], [-0.221, 8.902, 17.962], [9.678, 9.659, 13.413], [0.576, 8.241, 14.841], [0.671, 5.157, 14.808], [3.497, 9.225, 17.675], [3.34, 8.167, 14.968], [0.804, 1.541, 16.488], [6.855, 9.076, 18.2], [-0.191, 10.074, 20.432], [7.74, 1.981, 16.183], [3.419, 4.067, 11.388]]}, "run_times": ["melt and quench of 2 cells with the learned potential PET-MAD, 64 runs (162 atoms): 2,665 to 5,609 s each on 4 vCPUs (AMD EPYC, Intel Xeon).", "r²SCAN relaxation, 119 runs (162 atoms): 107 to 829 s each on 16 vCPUs (AMD EPYC, Intel Xeon).", "HSE06 single point, 4 runs (162 atoms): 426 to 900 s each on 16 vCPUs (AMD EPYC, Intel Xeon)."]}